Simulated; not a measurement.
{"formula": "Pr2Te4O11", "space_group": "C2/c", "property": "relaxed structure and ground state", "method": {"name": "B3LYP", "program": "our DFT code", "in_general": "The crystal is relaxed with density functional theory in our DFT code, a plane-wave PAW code, using B3LYP, a hybrid functional that was fitted to molecules, with a fifth of exact exchange, with spin. DFT starts from a learned potential's guess (PET-MAD or PET-OMat) where that lies near the starting structure, and from the starting structure too where the guess goes far. A few collinear magnetic orders are tried wherever a moment survives, and the relaxation keeps the starting symmetry unless such an order lowers it. All this is at 0 K, for perfectly ordered crystals, without zero-point energy, spin–orbit coupling, a Hubbard U or long-range dispersion forces. Here r²SCAN relaxes each crystal first and searches its magnetic orders. B3LYP then relaxes it again on a coarser k-mesh, and its energy is corrected to the usual mesh by the change that r²SCAN shows between the two. In HSE06, where we tested it, that leaves an error of about 2 meV per atom in an insulator, and up to 20 in a metal. Where both functionals give a crystal no moments and a gap of over 0.15 eV, and r²SCAN shows that the coarser mesh displaces its structure, that is corrected in the same way.", "caveats": ["Holding 4f in the core can leave false steps in formation energy against La and Lu, which keep it in the valence. We haven't measured them in B3LYP. A frozen 4f shell overstates the lanthanides' contraction. In our r²SCAN tests against measured cells, insulators' volumes were typically 2% too large with Pr or Nd and 1 to 2% too small with Dy to Tm, against 0.5% too large with Y, La or Lu.", "Pr's filled 4f level can really lie above the anions' bands, and narrow the gap greatly. Pr₂O₃'s measured optical gap is 3.9 eV (quoted by Boust et al., arXiv:2110.00400), while in our test HSE06 gave 5.3 with that shell frozen.", "Our PAW files hold the 4f electrons of Pr in the core, as those of a trivalent ion, so its 4f moments and levels are left out unless a method treats that shell by name."]}, "notes": ["Pr is calculated as trivalent, with its 4f electrons held in the core, so their moment and levels are left out. Its PAW file is pslibrary's, regenerated by Quantum ESPRESSO 7.5's atomic code with an added f projector that was set by agreement with VASP."], "values": {"volume_Å3_per_atom": 16.78, "density_g_per_cm3": 5.64, "formation_energy_eV_per_atom": -1.874, "band_gap_eV": 5.13, "least_direct_gap_eV": 5.23, "magnetic_order_without_4f_moments": "none"}, "structure": {"cell": {"a": 12.939, "b": 5.361, "c": 16.934, "beta": 103.78}, "sites": [["Pr", "8f", 0.1176, 0.2492, 0.0378], ["Te", "8f", 0.1133, 0.2205, 0.6961], ["Te", "8f", 0.1381, 0.2224, 0.3781], ["O", "4e", 0, 0.6663, 0.25], ["O", "8f", 0.0239, 0.0892, 0.6002], ["O", "8f", 0.0747, 0.3797, 0.454], ["O", "8f", 0.1404, 0.4605, 0.1666], ["O", "8f", 0.2083, 0.0363, 0.9452], ["O", "8f", 0.2549, 0.4323, 0.3772]], "relaxed_in": "B3LYP", "starting_structure": "a measured one from the Crystallography Open Database", "before_relaxation": {"space_group": "C2/c", "cell": {"a": 12.688, "b": 5.236, "c": 16.292, "beta": 106.05}, "sites": [["Pr", "8f", 0.1189, 0.2442, 0.0376], ["Te", "8f", 0.1198, 0.2296, 0.703], ["Te", "8f", 0.1295, 0.2224, 0.3714], ["O", "4e", 0, 0.6458, 0.25], ["O", "8f", 0.0266, 0.0948, 0.6014], ["O", "8f", 0.0724, 0.3795, 0.4528], ["O", "8f", 0.1476, 0.4453, 0.1727], ["O", "8f", 0.2068, 0.0394, 0.9422], ["O", "8f", 0.2495, 0.4336, 0.3703]]}}, "measured": ["Measured at an unlisted temperature: a = 12.688 Å, b = 5.236 Å, c = 16.292 Å and β = 106.05° (Ijjaali et al., Journal of Alloys and Compounds 354, 115, 2003; COD 1531569). The relaxed volume is 9.7% larger. In the measured cell, the relaxed fractional coordinates put every atom within 0.14 Å of its measured place."], "notes_on_the_results": {"notes": ["Relaxed Pr₂Te₄O₁₁: space group C2/c, 34 atoms in the primitive cell, 16.78 Å³ per atom, 5.64 g/cm³", "Neighbours: Pr has 8 O at 2.41 to 2.74 Å. Te1 has 4 O (3 at 1.84 to 2.00 and 1 at 2.47 Å) [TeO₃ trigonal pyramid]. Te2 has 3 O (2 at 1.88 and 1 at 1.89 Å) [TeO₃ trigonal pyramid]. O1 has 2 Te at 2.00 Å (145° apart). O2, O3 and O5 have 1 Te at 1.88 to 1.89 Å and 2 Pr at 2.43 to 2.74 Å. O4 has 1 Te at 1.84 Å and 1 Pr at 2.41 Å. O6 has 2 Te at 1.89 and 2.47 Å and 1 Pr at 2.56 Å. The shortest Pr–Pr distance is 3.93 Å.", "Formation energy: −1.874 eV per atom, from double hcp Pr (space group P6_3/mmc), trigonal Te (space group P3_121) and O₂ molecules.", "Holding 4f in the core can leave false steps in formation energy against La and Lu, which keep it in the valence. We haven't measured them in B3LYP. A frozen 4f shell overstates the lanthanides' contraction. In our r²SCAN tests against measured cells, insulators' volumes were typically 2% too large with Pr or Nd and 1 to 2% too small with Dy to Tm, against 0.5% too large with Y, La or Lu. Pr's filled 4f level can really lie above the anions' bands, and narrow the gap greatly. Pr₂O₃'s measured optical gap is 3.9 eV (quoted by Boust et al., arXiv:2110.00400), while in our test HSE06 gave 5.3 with that shell frozen.", "Magnetism: no moments. Pr's 4f moment is left out, since its 4f electrons are held in the core.", "r²SCAN had relaxed the crystal to 15.74 Å³ per atom.", "Band gap (B3LYP): 5.13 eV, indirect, from Γ to a point near k = (1, 0.4, 0). The least direct gap is 5.23 eV, at Γ. On this structure r²SCAN's gap is 3.90 eV, and its least direct gap is 3.99 eV. Here k is in the reciprocal axes of the conventional cell."]}, "run_times": {"this_calculation": ["The learned potential PET-OMat, first guess at the structure, which DFT may not use (34 atoms): 18 s on 4 vCPUs (AMD EPYC).", "Our DFT code, r²SCAN single point, 3 runs (34 atoms): from 15 s (25 k-points, spin-polarised) to 28 s (98 k-points) on 16 vCPUs (AMD EPYC), summing to 62 s.", "Our DFT code, r²SCAN single point (34 atoms, 9 k-points): 18 s on 4 vCPUs (Intel Xeon).", "Our DFT code, r²SCAN relaxation (34 atoms, 25 k-points, 10 steps): 34 s on 16 vCPUs (AMD EPYC).", "Our DFT code, B3LYP relaxation (34 atoms, 9 k-points, 8 steps): 19 min on 16 vCPUs (AMD EPYC).", "Our DFT code, r²SCAN single point with band energies, 2 runs (34 atoms, 25 k-points): 7 s (bands at 13 k-points) and 15 s (bands at 47 k-points) on 16 vCPUs (AMD EPYC).", "Our DFT code, B3LYP single point with band energies (34 atoms, 12 k-points, bands at 2 k-points): 2.5 min on 16 vCPUs (AMD EPYC).", "Together these used 6.3 vCPU-hours."]}}